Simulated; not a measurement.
{"material": "CaAl₂ on 4H-SiC(000-1)", "family": "contacts to silicon carbide", "design": {"semiconductor": "4H-SiC", "face": "(000-1)", "contact": "CaAl2"}, "name": "CaAl₂ on 4H-SiC(000-1)", "semiconductor": "4H-SiC", "semiconductor_face": "(000-1)", "contact": "CaAl2", "contact_structure": "relaxed from COD 1010450", "contact_space_group": "Fd-3m", "spin": "none, so any magnetic order is left out", "terminating_element": null, "segregated_element": null, "method": "Periodic cells of alternating semiconductor and contact, each with two interfaces and its own orientation of the contact, which takes the strain. The learned potential PET-MAD chose each cell's endings and arrangement. Our DFT code then relaxed all but the semiconductor's middle in r²SCAN (PAW, 480 eV). A barrier joins r²SCAN's Fermi level to the bulk's HSE06 band edges through the electrostatic potential in that middle, with spin–orbit coupling in the valence edge. It is the named face's, and the interface energy is the mean of that face's and the opposite one's. The interface energy is against the bulk semiconductor and the strained contact, whose strain energy is the learned potential's, at the chemical potentials given, which are in the middle of any range that is left free, and against the pure element for any added atoms. That with no reservoir has each cell at the potentials that favour it least, of those that the two crystals allow. A relaxation has settled once its forces are under 0.12 eV/Å and the next step promises under 0.03 eV, or once they are under 0.35 eV/Å and two steps have gained under 0.03 eV.", "check_against_measurements": {"summary": "This method failed its comparison with measurements on such contacts. Against 8 published barriers of cleanly laid or reacted contacts on bare 6H-SiC, it was 0.39 eV off (root mean square), and 0.18 eV too high on average. Seven more, on oxygen-covered 3C-SiC, were 0.71 eV too low. Over all 15, the difference between two contacts was 0.51 eV off, which is worse than the 0.41 eV of predicting none, and had the right sign in only 12 of 23 pairs that differ by 0.2 eV or more. Most compounds, and interface energies, are unchecked. The calculated gaps are 0.11 to 0.14 eV under the measured ones in Hara's thesis (Kyoto University). So these values are this method's, and aren't known to be a real contact's.", "properties": {}}, "notes": ["with one cell, the barrier is that of the arrangement found, and another search could give a different one", "on this polar face the barrier is rough, as the potential's slope in the semiconductor's middle is followed in a straight line to the face", "every interface is clean and at 0 K; the search lets the outer 3 to 4 Å of each crystal mix, which for a reactive metal can take up most or all of the contact, as that may be only 11 Å thick", "the search is short and can miss the lowest arrangement, and the barriers have no image lowering or band bending", "the k-mesh is shifted to leave out the zone's centre, so states at a band's very edge aren't sampled; a negative barrier means that the Fermi level lies in the band, and its size is rough", "VASP supplied the band edges' small steps from the k-mesh to the true extrema, and the spin–orbit shift", "the search could add or remove outer atoms, so the element that meets the contact needn't be the one that usually ends this face"], "electron_barrier_eV": 1.47, "hole_barrier_eV": 1.67, "hse06_band_gap_eV": 3.14, "interface_energy_J_per_m2": 1.38, "interface_energy_with_no_reservoir_J_per_m2": 1.47, "values_are": "means over the cells", "cells_without_a_result": 0, "barrier_standard_error_eV": 0.27, "barrier_standard_error_is": "from the 0.27 eV by which such a contact's cells usually scatter", "chemical_potentials_against_the_elements_eV": {"Si": -0.36, "C": -0.36, "Ca": -0.55, "Al": -0.27}, "cells": [{"contact_face": "(111)", "contact_strains_percent": [-5.6, -5.6], "area_angstrom2": 24.6, "formula": "C27Al13Ca7Si27", "electron_barrier_eV": 1.47, "hole_barrier_eV": 1.67, "interface_energy_J_per_m2": 1.38, "rough_electron_barrier_at_the_opposite_face_eV": 1.08, "k_mesh": [6, 6, 1], "largest_force_eV_per_angstrom": 0.059, "relaxation_settled": true, "thickest_mixed_layer_angstrom": 0.0, "contact_atoms": 20, "contact_atoms_over_3.6_angstrom_from_the_semiconductors": 15, "structure_from_the_learned_potential": {"lattice_angstrom": [[4.614, 2.664, 0.0], [-4.614, 2.664, 0.0], [1.526, 0.868, 39.1]], "species": ["Al", "Al", "Al", "Ca", "Al", "Ca", "Si", "Si", "Si", "C", "C", "C", "Si", "Si", "Si", "C", "C", "C", "Si", "Si", "Si", "C", "C", "C", "Si", "Si", "Si", "C", "C", "C", "Si", "Si", "Si", "C", "C", "C", "Si", "Si", "Si", "C", "C", "C", "Si", "Si", "Si", "C", "C", "C", "Si", "Si", "Si", "C", "C", "C", "Si", "Si", "Si", "C", "C", "C", "Al", "Ca", "Al", "Al", "Al", "Ca", "Al", "Ca", "Al", "Al", "Al", "Ca", "Al", "Ca"], "cartesian_positions_angstrom": [[-0.75, 2.231, -15.292], [-0.767, 4.884, -15.291], [1.536, 3.573, -15.284], [-3.065, 3.559, -13.367], [0.012, 3.563, -12.702], [-1.527, 0.898, -12.596], [0.045, 5.273, -10.397], [-1.509, 2.734, -10.397], [1.468, 2.658, -10.398], [3.077, 3.555, -9.856], [-3.074, 3.555, -9.771], [0.002, 3.555, -9.686], [3.076, 3.555, -7.904], [-3.076, 3.555, -7.868], [0.0, 3.554, -7.828], [-3.065, 1.78, -7.258], [-0.006, 1.768, -7.257], [3.069, 1.789, -7.257], [-0.002, 1.772, -5.352], [1.545, 4.442, -5.352], [-1.541, 4.447, -5.352], [1.538, 0.889, -4.725], [-1.538, 0.889, -4.72], [0.0, 3.553, -4.732], [1.538, 0.888, -2.832], [-1.538, 0.888, -2.832], [0.0, 3.552, -2.832], [-1.538, 2.664, -2.209], [0.0, 0.0, -2.209], [1.538, 2.664, -2.209], [-1.538, 2.664, -0.315], [0.0, 0.0, -0.315], [1.538, 2.664, -0.315], [1.538, 0.888, 0.315], [-1.538, 0.888, 0.315], [0.0, 3.552, 0.315], [1.538, 0.888, 2.203], [-1.538, 0.888, 2.203], [0.0, 3.552, 2.203], [0.0, 1.776, 2.826], [1.538, 4.44, 2.826], [-1.538, 4.44, 2.826], [0.0, 1.775, 4.722], [1.538, 4.439, 4.72], [-1.539, 4.439, 4.724], [1.537, 0.884, 5.355], [-1.54, 0.889, 5.354], [0.002, 3.552, 5.354], [-1.542, 0.889, 7.242], [-3.078, 3.545, 7.243], [0.004, 3.55, 7.242], [-1.528, 2.671, 7.864], [1.541, 2.647, 7.866], [4.598, 2.665, 7.865], [1.559, 2.614, 9.764], [-1.506, 2.702, 9.764], [4.563, 2.667, 9.764], [-3.097, 3.489, 10.409], [-1.579, 0.934, 10.409], [0.064, 3.56, 10.411], [-3.075, 1.775, 11.705], [-0.002, 1.771, 12.366], [2.295, 3.106, 14.301], [-0.0, 4.435, 14.302], [-2.314, 3.092, 14.308], [-0.005, 1.769, 16.028], [-1.542, 4.434, 16.682], [1.533, 4.432, 17.307], [3.84, 3.098, 19.07], [-0.773, 3.1, 19.07], [1.534, 1.769, 19.072], [1.533, 4.432, 20.841], [-0.005, 1.769, 21.461], [-1.543, 4.432, 22.084]]}, "structure_relaxed_in_r2scan": {"lattice_angstrom": [[4.614, 2.664, 0.0], [-4.614, 2.664, 0.0], [1.516, 0.882, 39.065]], "species": ["Al", "Al", "Al", "Ca", "Al", "Ca", "Si", "Si", "Si", "C", "C", "C", "Si", "Si", "Si", "C", "C", "C", "Si", "Si", "Si", "C", "C", "C", "Si", "Si", "Si", "C", "C", "C", "Si", "Si", "Si", "C", "C", "C", "Si", "Si", "Si", "C", "C", "C", "Si", "Si", "Si", "C", "C", "C", "Si", "Si", "Si", "C", "C", "C", "Si", "Si", "Si", "C", "C", "C", "Al", "Ca", "Al", "Al", "Al", "Ca", "Al", "Ca", "Al", "Al", "Al", "Ca", "Al", "Ca"], "cartesian_positions_angstrom": [[-0.751, 2.224, -15.25], [-0.762, 4.877, -15.249], [1.536, 3.563, -15.246], [-3.076, 3.552, -13.343], [0.002, 3.555, -12.783], [-1.532, 0.891, -12.576], [0.055, 5.276, -10.407], [-1.517, 2.741, -10.405], [1.463, 2.645, -10.405], [3.076, 3.553, -9.864], [-3.075, 3.553, -9.746], [0.001, 3.554, -9.688], [3.076, 3.552, -7.915], [-3.076, 3.552, -7.861], [0.0, 3.553, -7.836], [-3.065, 1.775, -7.252], [-0.007, 1.769, -7.252], [3.072, 1.787, -7.252], [-0.005, 1.771, -5.353], [1.546, 4.439, -5.353], [-1.54, 4.447, -5.353], [1.538, 0.888, -4.725], [-1.538, 0.888, -4.717], [0.0, 3.552, -4.73], [1.538, 0.888, -2.832], [-1.538, 0.888, -2.832], [0.0, 3.552, -2.832], [-1.538, 2.664, -2.209], [0.0, 0.0, -2.209], [1.538, 2.664, -2.209], [-1.538, 2.664, -0.315], [0.0, 0.0, -0.315], [1.538, 2.664, -0.315], [1.538, 0.888, 0.315], [-1.538, 0.888, 0.315], [0.0, 3.552, 0.315], [1.538, 0.888, 2.203], [-1.538, 0.888, 2.203], [0.0, 3.552, 2.203], [0.0, 1.776, 2.826], [1.538, 4.44, 2.826], [-1.538, 4.44, 2.826], [-0.0, 1.776, 4.723], [1.538, 4.44, 4.72], [-1.537, 4.439, 4.725], [1.537, 0.885, 5.352], [-1.54, 0.89, 5.353], [0.004, 3.552, 5.352], [-1.539, 0.89, 7.244], [-3.076, 3.548, 7.243], [0.004, 3.552, 7.243], [-1.527, 2.674, 7.864], [1.542, 2.65, 7.864], [4.601, 2.666, 7.864], [1.559, 2.621, 9.761], [-1.51, 2.701, 9.761], [4.57, 2.667, 9.761], [-3.094, 3.492, 10.415], [-1.577, 0.934, 10.414], [0.063, 3.564, 10.418], [-3.07, 1.773, 11.716], [-0.0, 1.772, 12.32], [2.287, 3.106, 14.282], [-0.001, 4.438, 14.297], [-2.319, 3.091, 14.279], [-0.014, 1.77, 16.02], [-1.55, 4.433, 16.685], [1.53, 4.433, 17.258], [3.833, 3.101, 19.05], [-0.782, 3.1, 19.051], [1.527, 1.77, 19.049], [1.522, 4.433, 20.865], [-0.013, 1.771, 21.484], [-1.548, 4.436, 22.039]]}}], "notes_on_the_results": {"notes": ["the search could add or remove atoms at the chemical potentials given, as if from a reservoir, and the interface energy includes what that gained; had the two crystals been their only source, with pure elements left over, the same cells would give 1.47 J/m², or less if those elements reacted in turn"]}, "run_times": ["structure search with the learned potential PET-MAD (74 atoms): 352 s on 16 vCPUs (AMD EPYC).", "r²SCAN relaxation in our DFT code (74 atoms): 108 s on 16 vCPUs (Intel Xeon).", "r²SCAN single point in our DFT code (74 atoms): 155 s on 16 vCPUs (Intel Xeon)."]}